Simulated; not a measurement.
{"formula": "K2PuNb3O12", "space_group": "R-3m", "property": "electric field gradients and quadrupole couplings", "method": {"name": "r²SCAN+U (U = 1 eV on Pu)", "program": "dft", "known_error": "In our tests on 74 crystals, none a known magnet or with a U, 83 quadrupole couplings lay typically 10% from the measured ones, but small ones can be far off, and in four salts with nearly degenerate d orbitals Fe's Mössbauer splittings were mostly 1.6 to 3 times too large."}, "notes": ["The gradients are for atoms at rest. Vzz is the tensor's principal value of largest size. A coupling is the size of eQVzz/h, for the isotope's tabulated quadrupole moment Q (Stone, IAEA, INDC(NDS)-0833, 2021). A site's number counts its element's sites in the structure's order.", "Spin–orbit coupling is left out, which can move the gradients at and beside Pu. In our tests it moved some heavy elements' by next to nothing, and Bi's in Bi₂Se₃ by over half.", "The gradients are those of the magnetic state, whose order, uneven filling of the orbitals or slight distortion can give a site a gradient or an asymmetry that the structure's symmetry forbids. Where it makes a site's atoms differ, the largest is given. An NQR line leaves out the hyperfine field of that order, which would split it.", "The remaining notes are on the crystal's structure and ground state.", "r²SCAN+U can choose the wrong magnetic order, or give one to a crystal that really has none."], "caution": "The crystal's structure or ground state is in some doubt; see the notes after the results.", "structure": {"cell": {"a": 7.367, "c": 18.683}, "sites": [["K", "6c", 0, 0, 0.3996], ["Pu", "3a", 0, 0, 0], ["Nb", "9d", 0.5, 0, 0.5], ["O", "18h", 0.1262, 0.8738, 0.1856], ["O", "18h", 0.1277, 0.8723, 0.9386]], "relaxed_in": "r²SCAN+U (U = 1 eV on Pu)", "starting_structure": "a calculated one from the Alexandria database"}, "values": {"sites": {"K": {"Vzz_1e21_V_per_m2": 0.72, "asymmetry": 0.0, "isotope": "39K", "quadrupole_coupling_size_MHz": 1.05, "highest_NQR_line_MHz": 0.525}, "Pu": {"Vzz_1e21_V_per_m2": null}, "Nb": {"Vzz_1e21_V_per_m2": 12.8, "asymmetry": 0.05, "Vzz_axis": "towards a neighbouring O", "isotope": "93Nb", "quadrupole_coupling_size_MHz": 99.3, "highest_NQR_line_MHz": 16.5}, "O1": {"Vzz_1e21_V_per_m2": 1.69, "asymmetry": 0.67, "isotope": "17O", "quadrupole_coupling_size_MHz": 1.05, "highest_NQR_line_MHz": 0.292}, "O2": {"Vzz_1e21_V_per_m2": 5.24, "asymmetry": 0.05, "isotope": "17O", "quadrupole_coupling_size_MHz": 3.25, "highest_NQR_line_MHz": 0.973}}}, "ground_state": {"method": "r²SCAN+U", "program": "dft", "energy_above_hull_meV_per_atom": 110, "magnetic_order": "antiferromagnetic"}, "notes_on_the_results": {"notes": ["In 10²¹ V/m², Vzz comes out as +11.1 (asymmetry 0.00) at Pu. That isn't given as a value, since the f shell may be partly filled, and this calculation can't be relied on for which of its orbitals are filled.", "Among the atoms of Nb, Vzz lies along 3 different directions.", "By Löwdin's projections, Nb's d orbitals hold 3.00 electrons, and dxy + dx²−y² − (dxz + dyz)/2 − dz² is +0.09, with z along the axis of Vzz. These counts move charge from anions to cations, so they compare only between sites with like neighbours, and to about 0.03 electron. A positive imbalance makes Vzz more positive, but uneven p orbitals, which aren't counted, often outweigh it.", "The remaining notes are on the crystal's structure and ground state.", "The ground state's moments on plutonium are the spins alone, without the orbital moments that spin–orbit coupling brings. The real moments on plutonium, and their order, may be quite different, or they may vanish.", "The electrons with a U may settle in several states, and this is the lowest that a search found in this cell."]}, "run_times": {"this_property": ["r²SCAN+U single point with electric field gradients (36 atoms, 64 k-points, spin-polarised): 37 s on 16 vCPUs (Intel Xeon).", "r²SCAN+U single point (36 atoms, 64 k-points, spin-polarised): 46 s on 16 vCPUs (Intel Xeon).", "Together these used 22 vCPU-minutes."]}}